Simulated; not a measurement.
{"formula": "KBe2MoF8", "space_group": "R-3", "property": "electric field gradients and quadrupole couplings", "method": {"name": "r²SCAN+U (U = 2.7 eV on Mo)", "program": "dft", "known_error": "In our tests on 74 crystals, none a known magnet or with a U, 83 quadrupole couplings lay typically 10% from the measured ones, but small ones can be far off, and in four salts with nearly degenerate d orbitals Fe's Mössbauer splittings were mostly 1.6 to 3 times too large."}, "notes": ["The gradients are for atoms at rest. Vzz is the tensor's principal value of largest size. A coupling is the size of eQVzz/h, for the isotope's tabulated quadrupole moment Q (Stone, IAEA, INDC(NDS)-0833, 2021). A site's number counts its element's sites in the structure's order.", "The gradients are those of the magnetic state, whose order, uneven filling of the orbitals or slight distortion can give a site a gradient or an asymmetry that the structure's symmetry forbids. Where it makes a site's atoms differ, the largest is given. An NQR line leaves out the hyperfine field of that order, which would split it.", "The remaining notes are on the crystal's structure and ground state.", "The gap in r²SCAN+U may be too narrow, but a U on Mo or W can also open a gap in a crystal that is really a metal.", "r²SCAN+U can choose the wrong magnetic order, or give one to a crystal that really has none."], "caution": "The crystal's structure or ground state is in some doubt; see the notes after the results.", "structure": {"cell": {"a": 4.836, "c": 23.015}, "sites": [["K", "3a", 0, 0, 0], ["Be", "6c", 0, 0, 0.2465], ["Mo", "3b", 0, 0, 0.5], ["F", "6c", 0, 0, 0.3104], ["F", "18f", 0.0113, 0.3075, 0.2206]], "relaxed_in": "r²SCAN+U (U = 2.7 eV on Mo)", "starting_structure": "a calculated one from the Alexandria database"}, "values": {"sites": {"K": {"Vzz_1e21_V_per_m2": 2.54, "asymmetry": 0.0, "Vzz_axis": "along c", "isotope": "39K", "quadrupole_coupling_size_MHz": 3.71, "highest_NQR_line_MHz": 1.85}, "Be": {"Vzz_1e21_V_per_m2": -0.46, "asymmetry": 0.0, "isotope": "9Be", "quadrupole_coupling_size_MHz": 0.585, "highest_NQR_line_MHz": 0.293}, "Mo": {"Vzz_1e21_V_per_m2": -1.54, "asymmetry": 0.0, "isotope": "95Mo", "quadrupole_coupling_size_MHz": 0.817, "highest_NQR_line_MHz": 0.245}, "F1": {"Vzz_1e21_V_per_m2": 5.26, "asymmetry": 0.0}, "F2": {"Vzz_1e21_V_per_m2": 9.76, "asymmetry": 0.39}}}, "ground_state": {"method": "r²SCAN+U", "program": "dft", "energy_above_hull_meV_per_atom": 10, "magnetic_order": "ferromagnetic", "kind_of_order_is_decided_in_this_method": false}, "notes_on_the_results": {"notes": ["The remaining notes are on the crystal's structure and ground state.", "The magnetic order is undecided, since the lowest states are too close to rank with confidence.", "The gap depends on the order: in r²SCAN+U and on the same k-points, another state, with opposed spins and no net moment, has a gap that is 0.06 eV wider."]}, "run_times": {"this_property": ["r²SCAN+U single point with electric field gradients (12 atoms, 256 k-points, spin-polarised): 10 s on 16 vCPUs (Intel Xeon)."]}}